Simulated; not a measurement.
{"formula": "CsNaTiO3", "space_group": "Cmcm", "property": "point defect", "of": {"defect": "Ba on Cs's site"}, "method": {"name": "r²SCAN supercell at one k-point, searched from several starting structures in PBEsol, relaxed in VASP, given its energies by single points in our DFT code, corrected for its size, and set against HSE06's band edges", "program": "VASP 6.6.1 for the supercells' structures, with our DFT code for their energies, our DFT code for the band edges and the permittivity, and pydefect 0.10.1 for the correction", "known_error": "Twenty donors' levels were 0.15 eV from measured ones on average, but the seven deeper than 0.1 eV were 0.4 off and the worst 1.4; formation energies were 0.5 eV off for Schottky and Frenkel pairs, nearly all in halides, and a like calculation of neutral oxygen vacancies was 0.8 eV off. All those tests but the oxygen vacancies' had VASP's energies for the supercells, and not our DFT code's. The cells weren't relaxed again in our DFT code, which would usually change the energies only slightly. A capture's relaxation and emission peak are more sensitive to that."}, "notes": ["Charges from +1 to −1 were calculated, in a supercell of 72 atoms whose images lie 11.2 Å apart. There, at one mean-value k-point, away from Γ, VASP relaxed ten defect structures with PBEsol, and then, with r²SCAN, the best at each charge that the defect held. A relaxation stops, often at its first step in the second functional, once it is predicted to gain under 4 meV more in the first or 8 meV in the second, and that gain is counted. One that runs out of steps may have up to 50 meV left. The size correction (after Kumagai and Oba) uses a static permittivity of 7.4 to 16.1 by axis.", "Only the nearest neighbours are listed, so longer bonds may be left out. In such a compound of Ti, HSE06's gap may be too wide as well as too narrow, and the levels' depths err with it. The edges' error also passes into the formation energies of charged states, and of those with a shallow or localised carrier.", "The remaining notes are on the crystal's structure and ground state.", "In a wide-gap oxide of Ti, V, Nb, Ta, Mo or W, the gap in r²SCAN is typically 0 to 15% below the measured edge of absorption, by our tests."], "caution": "Some of these results are doubtful; see the notes after them.", "values": {"host_band_gap_eV": 5.16, "stable_charges": [1, 0], "further_charges_may_be_stable": true, "transition_levels": [{"charges": "+1/0", "above_valence_band_eV": 4.2, "below_conduction_band_eV": 0.96, "kind": "electron localised at the defect"}], "formation_energy_with_fermi_level_at_valence_band_top_eV": {"+1": -3.59, "0": 0.61}, "formation_energy_with_fermi_level_in_mid_gap_eV": -1.01, "growth_for_these_energies": {"favours_the_defect": "most", "chemical_potentials_from_elements_at_0_K_eV": {"Ba": -1.29, "Cs": 0.0}, "in_equilibrium_with": ["elemental Cs", "solid Na₂TiO₃ from Alexandria", "solid BaTiO₃ from the Materials Project"]}, "unpaired_electrons": {"+1": 0, "0": 1}, "capture_of_a_carrier": {"charge_before": 0, "captures": "hole", "zero_phonon_line_eV": 4.2, "relaxation_energy_eV": 0.95, "mean_phonon_energy_meV": 71, "huang_rhys_factor": 13.3, "classical_barrier_to_nonradiative_capture_eV": 2.8, "emission_peak_if_radiative_eV": 3.26, "emission_width_at_300_K_eV": 0.65}}, "structure": {"cell": {"a": 6.007, "b": 11.207, "c": 5.627}, "sites": [["Cs", "4c", 0, 0.2317, 0.25], ["Na", "4c", 0, 0.9265, 0.25], ["Ti", "4c", 0, 0.5484, 0.25], ["O", "4c", 0, 0.7045, 0.25], ["O", "8e", 0.2885, 0, 0]], "relaxed_in": "r²SCAN", "starting_structure": "a calculated one from the Materials Project"}, "ground_state": {"method": "r²SCAN", "program": "our DFT code", "energy_above_hull_meV_per_atom": 0, "magnetic_order": "none"}, "notes_on_the_results": {"notes": ["Aligned by the mean electrostatic potential, HSE06's valence-band top lies 0.71 eV below r²SCAN's, and its conduction-band bottom 0.53 eV above r²SCAN's, whose gap is 3.92 eV with the supercell's settings. Unless it is said below, a deep level stays put while those edges move, so its depth changes by that edge's shift.", "The formation energies and levels are from single points in our DFT code with r²SCAN, at the same k-point, on the structures that VASP relaxed: the perfect cell's and the defect's at a charge of +1, and also as the trapped electron distorts it. The elements' energies are our DFT code's too, as the chemical potentials are. The structures, the spins, the orbitals that decide which states count and the relaxation that follows a capture are VASP's. So are r²SCAN's own gap and band edges above, and the energy by which the perfect crystal traps a carrier, which therefore compares only roughly with the energies here.", "At the level (+1/0) the electron is localised on a single Ti (one with 5 O neighbours). Its energy is taken from the orbital that it fills, in the distorted cell with that orbital empty, since r²SCAN would spread it out, and moves with the conduction-band bottom from r²SCAN to HSE06. It isn't known whether the defect can turn negative, since no starting structure put a second electron into the first one's distortion.", "At a charge of +1, it has 8 O at 2.69 to 3.34 Å and 3 Na at 3.36 to 3.48 Å, where Cs had 8 O at 2.90 to 3.42 Å and 3 Na at 3.33 to 3.42 Å. At a charge of 0 the defect has the localised electron. 81% of its orbital is on one Ti. The Ti's 5 bonds to O, of 1.79 to 1.97 Å, lengthen by between 0.03 and 0.10 Å.", "At a charge of 0 the defect can capture a hole from the valence-band top, which frees 4.20 eV. The atoms then move, by 1.7 amu^½ Å in mass-weighted distance, and give 0.95 eV to phonons, so the emission peaks at 3.26 eV. Of that relaxation, 0.34 eV is the correction for the cell's size, mostly for the ions' polarisation beyond it. The motion and its forces are only those within the cell. By the forces that set off that motion, the phonons' mean energy is 71 meV, and so the Huang–Rhys factor is 13. That makes the band 0.61 eV wide at half its height in the cold, and 0.65 eV at 300 K. The two states' parabolas cross 2.8 eV up, which is the classical barrier to capture without light. Any error in HSE06's gap passes into these energies. Stiff modes rule the phonons' mean energy, so the Huang–Rhys factor is a lower bound. The hole is taken from its band's edge, though by this method it first traps itself in this crystal, by 0.64 eV, which would lower the zero-phonon line by as much. In our tests in GaN, this method's emission peaks were 0.15 to 0.9 eV too low.", "At a charge of −1 the extra electrons spread widely from each of the search's usual starting structures that settled in PBEsol, whose conduction band lies too low. So four distorted starting structures were relaxed again at a k-point where that band lies 0.17 eV higher. None gave a settled structure with those electrons localised in the gap. A DX centre isn't ruled out.", "By this method an electron also traps itself in the perfect crystal, by 0.57 eV, so no more than the rest of its depth binds it to the defect.", "O₂ is taken as no richer than at 1000 K and 1 bar, and all else is at 0 K. With the Fermi level less than 3.59 eV above the valence-band top its energy is below zero, so it would form until it had pushed the Fermi level back."]}, "run_times": {"this_property": ["Our DFT code, r²SCAN single point (12 atoms, 48 k-points): 11 s on 4 vCPUs (Intel Xeon).", "Our DFT code, HSE06 single point with band energies, 2 runs (12 atoms, 36 k-points, bands at 1 k-point): 20 s each on 16 vCPUs (AMD EPYC).", "Our DFT code, r²SCAN single point with band energies (12 atoms, 90 k-points, bands at 4 k-points): 15 s on 4 vCPUs (Intel Xeon).", "Our DFT code, r²SCAN DFPT Γ-point phonons, permittivity and Born charges with their ground state (12 atoms, 48 k-points, further k-points of its own for the field's response): 19 s on 16 vCPUs (AMD EPYC).", "pydefect, finite-size charge corrections, 17 runs: 2 to 3 s each on 4 vCPUs, summing to 43 s.", "Our DFT code, r²SCAN single point, 3 runs (72 atoms, 1 k-point): from 38 s (charged cell) to 53 s on 4 vCPUs (Intel Xeon), summing to 2.2 min.", "Our DFT code, r²SCAN single point with band energies (12 atoms, 90 k-points, bands at 16 k-points): 13 s on 4 vCPUs (Intel Xeon).", "Its runs, timed or not, include those on the perfect crystal, and any on an element, but not those behind its hull of competing phases."]}}